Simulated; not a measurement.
{"material": "I4/mmm Gd₂BiO₂(103) on P-6m2 MoC(10-10)", "family": "joints between two conductors", "design": {"substrate": "MoC", "film": "Gd2BiO2", "fit": 1}, "method": "One abrupt interface between two stoichiometric slabs in vacuum, at 0 K, with the film strained to the substrate. Indices are on the axes of each space group's standard setting. Each crystal was relaxed beforehand in r²SCAN+rVV10 in VASP. The learned potential PET-MAD ranked its faces and endings, and with D3 chose the arrangement, and but for magnetic metals and some other magnets set the film's thinning and inner displacements and each slab's far face, which DFT holds as they are. r²SCAN+rVV10 in our DFT code (PAW, 480 eV, dipole correction) relaxed up to 6 Å on each side of the interface, and the same atoms of each slab alone, for up to three pairs of endings. The values are those of the pair with the highest work of separation less the cost of its two cuts, which is the potential's less what the bare slabs gain in DFT.", "check_against_measurements": {"summary": "The works were compared with published values for 30 pairs. The 6 pairs of solid elements, whose values rest on estimated surface energies, were 0.27 J/m² off (root mean square), but the 24 of a metal on a carbide, nitride or boride, mostly measured as liquid drops and then raised by 28% (the median by which the solid metals' calculated surface energies exceed their liquids' measured surface tensions), were 1.3 J/m² too high on average, and their differences hardly beat predicting none (1.15 against 1.26 J/m²). The work functions of 41 faces, nearly all of elements, were 0.31 eV off, and 0.11 eV too low on average. Works between other compounds, and the distance, are unchecked. About a fifth of the library was added after this comparison: most of its magnets, ordered alloys and semimetals, every crystal of over 24 atoms, and those with Pr, Nd or a noble gas.", "properties": {"work of separation": {"bar": "missed, with an error in a change of 1.18 J/m², against a bar of 0.45 and 1.44 for predicting no change", "least_change_taken_as_resolved": "1.45 J/m²"}, "contact potential": {"bar": "missed, with an error in a change of 0.41 eV, against a bar of 0.30 and 0.82 for predicting no change", "least_change_taken_as_resolved": "0.45 eV"}}}, "known_limit": "Where our DFT code holds a lanthanide's 4f shell in the core, it uses pslibrary's PAW files with an added f projector. That projector was set by agreement with VASP, so a repeat in VASP isn't wholly independent.", "warnings": ["The 4f electrons of Gd are held in the core, as for a trivalent atom, by pslibrary's PAW files with an added f projector that was set by agreement with VASP.", "Nothing tests how far the two crystals would react in time, or whether this interface could be grown. Other faces, endings or oxygen contents can give very different values."], "substrate": {"formula": "MoC", "space_group": "P-6m2", "lattice_lengths_A": [2.909, 2.909, 2.82], "face": "(10-10)", "cells_in_the_ending": 1, "outer_planes_before_relaxing": "C, Mo at 0.8 Å, C at 2.5 Å", "on_the_relaxed_bare_face": "each element's outermost atom lies at a depth of 0.0 Å for C and 0.6 Å for Mo", "bare_work_function_eV": 5.37}, "film": {"formula": "Gd2BiO2", "space_group": "I4/mmm", "lattice_lengths_A": [3.882, 3.882, 13.511], "face": "(103)", "cells_in_the_ending": 1, "outer_planes_before_relaxing": "O, Gd₂Bi at 0.7 Å, O at 1.5 Å, O at 2.9 Å", "on_the_relaxed_bare_face": "each element's outermost atom lies at a depth of 0.0 Å for O, 0.7 Å for Gd and 0.7 Å for Bi", "note": "The lattice lengths are the unstrained crystal's, and the bare levels the strained film's.", "bare_work_function_eV": 3.92}, "fit": "3 cells of Gd₂BiO₂(103) on 12 of MoC(10-10), with [33-1] along [1-212], in 98.4 Å² and 180 atoms; the film is strained by −2.2% and −3.2% in the plane and +2.9% along its normal", "values": {"work_of_separation_J_per_m2": 1.66, "shortest_distance_across_A": 1.45, "contact_potential_eV": -1.45}, "standard_errors": {}, "definitions": {"work_of_separation_J_per_m2": "The energy to part the interface into two relaxed slabs, with the film still strained.", "shortest_distance_across_A": "The shortest distance between an atom of the substrate and one of the film.", "contact_potential_eV": "The film's work function less the substrate's, on the bare faces that join."}, "search": ["the learned potential PET-MAD, with D3's dispersion, relaxed 32 placings, and has a work of separation of 1.63 J/m² for this one", "MoC ends, before relaxing and in one cell of its face, in C, Mo at 0.8 Å, C at 2.5 Å", "Gd₂BiO₂ ends, before relaxing and in one cell of its face, in O, Gd₂Bi at 0.7 Å, O at 1.5 Å, O at 2.9 Å", "the potential has no spin, and was given Y in place of Gd"], "other_endings": [], "bonding": "shortest distance across 1.45 Å (O–C, the film's atom first); contacts within 1.17 times their covalent radii and 0.7 Å of both atoms' shortest: O–C 2.0 per nm² at 1.45 Å, Bi–C 4.1 per nm² at 2.38–2.53 Å, Gd–C 6.1 per nm² at 2.47–2.73 Å, Bi–Mo 1.0 per nm² at 3.05 Å, Gd–Mo 2.0 per nm² at 3.34–3.48 Å", "structure": {"cell_A": [[5.639, 8.726, 0.0], [-5.639, 8.726, 0.0], [0.0, 0.0, 35.84]], "symbols": "Mo C Mo C Mo C Mo C Mo C Mo C Mo C Mo C Mo C Mo C Mo C Mo C Mo C Mo C Mo C Mo C Mo C Mo C Mo C Mo C Mo C Mo C Mo C Mo C Mo C Mo C Mo C Mo C Mo C Mo C Mo C Mo C Mo C Mo C Mo C Mo C Mo C Mo C Mo C Mo C Mo C Mo C Mo C Mo C Mo C Mo C Mo C Mo C Mo C Mo C Mo C Mo C Mo C Mo C Mo C Mo C Mo C Mo C Mo C Mo C O Gd Bi Gd O O Gd Bi Gd O O Gd Bi Gd O O Gd Bi Gd O O Gd Bi Gd O O Gd Bi Gd O O Gd Bi Gd O O Gd Bi Gd O O Gd Bi Gd O O Gd Bi Gd O O Gd Bi Gd O O Gd Bi Gd O", "substrate_atoms": 120, "positions_from_the_learned_potential_A": [[-2.82, 8.72, 6.55], [-1.41, 7.27, 7.25], [-2.82, 7.27, 8.97], [-1.41, 5.82, 9.82], [-2.82, 8.73, 11.49], [-1.41, 7.27, 12.33], [-2.82, 7.27, 14.01], [-1.43, 5.81, 14.85], [-2.81, 5.86, 16.62], [-1.33, 7.33, 17.13], [-2.82, 11.63, 6.55], [-1.41, 10.18, 7.25], [-2.82, 10.18, 8.97], [-1.41, 8.73, 9.82], [-2.82, 11.64, 11.49], [-1.41, 10.18, 12.33], [-2.82, 10.19, 13.98], [-1.41, 8.74, 14.8], [-2.81, 8.74, 16.47], [-1.41, 10.19, 17.22], [2.82, 5.81, 6.55], [-1.41, 13.08, 7.25], [2.82, 4.36, 8.97], [-1.41, 11.64, 9.82], [2.82, 5.82, 11.49], [-1.41, 13.09, 12.33], [-2.82, 13.09, 13.99], [-1.39, 11.62, 14.81], [-2.82, 11.63, 16.47], [-1.43, 13.08, 17.18], [-0.0, 2.9, 6.55], [-4.23, 10.18, 7.25], [-0.0, 1.45, 8.97], [-4.23, 8.73, 9.82], [-0.0, 2.91, 11.49], [-4.23, 10.18, 12.33], [-0.01, 1.46, 14.0], [-4.23, 8.74, 14.8], [-5.62, 8.73, 16.49], [-4.22, 10.19, 17.23], [-0.0, 5.81, 6.55], [1.41, 4.36, 7.25], [-0.0, 4.36, 8.97], [1.41, 2.91, 9.82], [-0.0, 5.82, 11.49], [1.41, 4.36, 12.33], [-0.0, 4.36, 14.01], [1.4, 2.9, 14.81], [-0.0, 2.92, 16.53], [1.43, 4.35, 17.18], [-0.0, 8.72, 6.55], [1.41, 7.27, 7.25], [-0.0, 7.27, 8.97], [1.41, 5.82, 9.82], [0.0, 8.73, 11.49], [1.41, 7.27, 12.33], [0.01, 7.28, 14.0], [1.4, 5.82, 14.81], [-0.03, 5.79, 16.48], [1.37, 7.19, 17.37], [-0.0, 11.63, 6.55], [1.41, 10.18, 7.25], [-0.0, 10.18, 8.97], [1.41, 8.73, 9.82], [0.0, 11.64, 11.49], [1.41, 10.18, 12.33], [0.02, 10.18, 14.0], [1.43, 8.72, 14.86], [-0.01, 8.74, 16.49], [1.43, 10.18, 17.32], [-0.0, 14.54, 6.55], [1.41, 13.08, 7.25], [-0.0, 13.09, 8.97], [1.41, 11.64, 9.82], [-0.0, 14.54, 11.49], [1.41, 13.09, 12.33], [0.01, 13.08, 14.01], [1.42, 11.63, 14.86], [0.01, 11.65, 16.53], [1.39, 13.08, 17.33], [-0.0, 17.45, 6.55], [-4.23, 7.27, 7.25], [-0.0, 16.0, 8.97], [1.41, 14.54, 9.82], [-0.0, 17.45, 11.49], [-4.23, 7.27, 12.33], [0.0, 16.01, 14.0], [1.44, 14.53, 14.85], [0.05, 14.51, 16.48], [-4.3, 7.33, 17.14], [2.82, 8.72, 6.55], [4.23, 7.27, 7.25], [2.82, 7.27, 8.97], [-1.41, 14.54, 9.82], [2.82, 8.73, 11.49], [4.23, 7.27, 12.33], [2.82, 7.28, 14.02], [-1.4, 14.55, 14.81], [2.83, 5.74, 16.49], [4.28, 7.19, 17.37], [2.82, 11.63, 6.55], [4.23, 10.18, 7.25], [2.82, 10.18, 8.97], [4.23, 8.73, 9.82], [2.82, 11.64, 11.49], [4.23, 10.18, 12.33], [2.82, 10.17, 14.03], [4.21, 8.72, 14.86], [2.83, 8.7, 16.59], [4.22, 10.18, 17.32], [-2.82, 5.81, 6.55], [-1.41, 4.36, 7.25], [2.82, 13.09, 8.97], [-1.41, 2.91, 9.82], [-2.82, 5.82, 11.49], [-1.41, 4.36, 12.33], [-2.82, 4.36, 14.02], [-1.42, 2.91, 14.86], [2.83, 11.66, 16.55], [-1.38, 4.36, 17.33], [0.95, 6.44, 29.29], [0.94, 8.45, 28.35], [0.94, 2.65, 28.51], [2.82, 5.58, 28.57], [2.82, 7.58, 27.68], [0.95, 8.83, 26.2], [-2.81, 10.93, 25.46], [0.95, 5.07, 25.55], [2.83, 7.97, 25.43], [-4.69, 10.06, 24.7], [-2.81, 11.41, 23.28], [2.82, 4.78, 22.49], [0.91, 7.68, 22.5], [0.95, 1.81, 22.54], [0.98, 3.87, 21.72], [2.82, 5.34, 20.28], [2.83, 7.48, 19.75], [0.93, 10.19, 19.58], [0.92, 4.45, 19.52], [1.0, 6.78, 18.72], [-0.93, 15.16, 29.29], [4.7, 8.45, 28.35], [-0.94, 11.38, 28.51], [0.94, 14.31, 28.57], [-4.69, 7.58, 27.68], [4.71, 8.83, 26.2], [0.95, 10.93, 25.46], [-0.93, 13.79, 25.55], [-4.69, 7.97, 25.43], [-0.93, 10.06, 24.7], [0.93, 11.41, 23.26], [0.92, 13.51, 22.51], [4.74, 7.68, 22.5], [-0.94, 10.54, 22.54], [-0.97, 12.6, 21.72], [0.88, 14.04, 20.35], [-4.6, 7.37, 19.53], [-0.92, 1.46, 19.59], [-0.92, 13.18, 19.52], [-0.98, 15.51, 18.72], [-2.81, 6.44, 29.29], [-2.82, 8.45, 28.35], [2.82, 11.38, 28.51], [-0.94, 5.58, 28.57], [-0.94, 7.58, 27.68], [-2.81, 8.83, 26.2], [-0.93, 2.2, 25.46], [-2.81, 5.07, 25.55], [-0.93, 7.97, 25.43], [2.83, 10.06, 24.7], [-0.92, 2.69, 23.26], [-0.91, 4.79, 22.51], [-2.82, 7.73, 22.43], [2.82, 10.58, 22.54], [2.83, 12.68, 21.79], [-0.87, 5.31, 20.35], [-1.04, 7.37, 19.53], [-2.83, 10.24, 19.2], [-2.81, 4.36, 19.56], [-2.82, 6.37, 18.91]], "relaxed_positions_A": [[-2.82, 8.72, 6.55], [-1.41, 7.27, 7.25], [-2.82, 7.27, 8.97], [-1.41, 5.82, 9.82], [-2.82, 8.73, 11.49], [-1.41, 7.27, 12.33], [-2.82, 7.27, 14.0], [-1.42, 5.81, 14.84], [-2.82, 5.84, 16.55], [-1.34, 7.32, 17.13], [-2.82, 11.63, 6.55], [-1.41, 10.18, 7.25], [-2.82, 10.18, 8.97], [-1.41, 8.73, 9.82], [-2.82, 11.64, 11.49], [-1.41, 10.18, 12.33], [-2.82, 10.18, 13.99], [-1.41, 8.73, 14.81], [-2.82, 8.71, 16.46], [-1.43, 10.18, 17.14], [2.82, 5.81, 6.55], [-1.41, 13.08, 7.25], [2.82, 4.36, 8.97], [-1.41, 11.64, 9.82], [2.82, 5.82, 11.49], [-1.41, 13.09, 12.33], [-2.82, 13.09, 14.0], [-1.4, 11.63, 14.83], [-2.82, 11.63, 16.48], [-1.41, 13.1, 17.16], [-0.0, 2.9, 6.55], [-4.23, 10.18, 7.25], [-0.0, 1.45, 8.97], [-4.23, 8.73, 9.82], [0.0, 2.91, 11.49], [-4.23, 10.18, 12.33], [-0.01, 1.46, 14.01], [-4.23, 8.73, 14.81], [-5.62, 8.71, 16.49], [-4.2, 10.18, 17.15], [-0.0, 5.81, 6.55], [1.41, 4.36, 7.25], [-0.0, 4.36, 8.97], [1.41, 2.91, 9.82], [0.0, 5.82, 11.49], [1.41, 4.36, 12.33], [-0.0, 4.36, 14.01], [1.4, 2.91, 14.83], [0.0, 2.91, 16.53], [1.41, 4.37, 17.16], [-0.0, 8.72, 6.55], [1.41, 7.27, 7.25], [-0.0, 7.27, 8.97], [1.41, 5.82, 9.82], [0.0, 8.73, 11.49], [1.41, 7.27, 12.33], [-0.0, 7.28, 14.0], [1.41, 5.82, 14.82], [-0.02, 5.79, 16.48], [1.38, 7.2, 17.36], [-0.0, 11.63, 6.55], [1.41, 10.18, 7.25], [-0.0, 10.18, 8.97], [1.41, 8.73, 9.82], [0.0, 11.64, 11.49], [1.41, 10.18, 12.33], [0.01, 10.18, 14.01], [1.42, 8.72, 14.87], [-0.02, 8.72, 16.49], [1.41, 10.16, 17.26], [-0.0, 14.54, 6.55], [1.41, 13.08, 7.25], [-0.0, 13.09, 8.97], [1.41, 11.64, 9.82], [0.0, 14.54, 11.49], [1.41, 13.09, 12.33], [0.0, 13.09, 14.01], [1.41, 11.63, 14.86], [-0.0, 11.63, 16.53], [1.42, 13.11, 17.27], [-0.0, 17.45, 6.55], [-4.23, 7.27, 7.25], [-0.0, 16.0, 8.97], [1.41, 14.54, 9.82], [0.0, 17.45, 11.49], [-4.23, 7.27, 12.33], [0.0, 16.0, 14.0], [1.42, 14.54, 14.84], [0.02, 14.51, 16.48], [-4.3, 7.32, 17.13], [2.82, 8.72, 6.55], [4.23, 7.27, 7.25], [2.82, 7.27, 8.97], [-1.41, 14.54, 9.82], [2.82, 8.73, 11.49], [4.23, 7.27, 12.33], [2.82, 7.28, 14.02], [-1.41, 14.55, 14.82], [2.82, 5.76, 16.48], [4.26, 7.2, 17.36], [2.82, 11.63, 6.55], [4.23, 10.18, 7.25], [2.82, 10.18, 8.97], [4.23, 8.73, 9.82], [2.82, 11.64, 11.49], [4.23, 10.18, 12.33], [2.82, 10.17, 14.03], [4.22, 8.72, 14.87], [2.82, 8.71, 16.59], [4.23, 10.16, 17.26], [-2.82, 5.81, 6.55], [-1.41, 4.36, 7.25], [2.82, 13.09, 8.97], [-1.41, 2.91, 9.82], [-2.82, 5.82, 11.49], [-1.41, 4.36, 12.33], [-2.82, 4.36, 14.02], [-1.41, 2.9, 14.86], [2.82, 11.65, 16.55], [-1.42, 4.38, 17.27], [0.94, 6.59, 29.47], [0.93, 8.6, 28.53], [0.93, 2.8, 28.68], [2.81, 5.73, 28.74], [2.81, 7.73, 27.85], [0.94, 8.97, 26.37], [-2.82, 11.08, 25.64], [0.94, 5.22, 25.73], [2.81, 8.12, 25.61], [-4.7, 10.21, 24.87], [-2.82, 11.53, 23.42], [2.82, 4.92, 22.62], [0.92, 7.8, 22.65], [0.94, 1.9, 22.68], [0.97, 3.98, 21.83], [2.82, 5.47, 20.38], [2.82, 7.66, 19.9], [0.86, 10.32, 19.57], [0.95, 4.52, 19.59], [1.05, 6.85, 18.73], [-0.94, 15.31, 29.47], [4.69, 8.6, 28.53], [-0.95, 11.53, 28.68], [0.93, 14.46, 28.74], [-4.71, 7.73, 27.85], [4.69, 8.97, 26.37], [0.93, 11.08, 25.64], [-0.94, 13.94, 25.73], [-4.7, 8.12, 25.61], [-0.94, 10.21, 24.87], [0.93, 11.54, 23.41], [0.91, 13.65, 22.6], [4.72, 7.8, 22.65], [-0.95, 10.62, 22.68], [-0.98, 12.7, 21.83], [0.84, 14.13, 20.4], [-4.65, 7.5, 19.67], [-0.87, 1.6, 19.57], [-0.96, 13.24, 19.59], [-1.05, 15.58, 18.73], [-2.82, 6.59, 29.47], [-2.83, 8.6, 28.53], [2.81, 11.53, 28.68], [-0.95, 5.73, 28.74], [-0.95, 7.73, 27.85], [-2.82, 8.97, 26.37], [-0.95, 2.35, 25.64], [-2.82, 5.22, 25.73], [-0.94, 8.12, 25.61], [2.82, 10.21, 24.87], [-0.93, 2.82, 23.41], [-0.92, 4.93, 22.6], [-2.82, 7.8, 22.62], [2.82, 10.66, 22.66], [2.82, 12.77, 21.86], [-0.85, 5.4, 20.41], [-1.0, 7.5, 19.67], [-2.85, 10.32, 19.23], [-2.82, 4.49, 19.61], [-2.82, 6.57, 19.12]], "largest_force_eV_per_A": 0.064}, "run_times": ["structure search with the learned potential PET-MAD and D3 (180 atoms): 343 s on 16 vCPUs (AMD EPYC).", "r²SCAN+rVV10 relaxation of a slab in our DFT code, 3 runs (60 to 180 atoms): 212 to 3,701 s each on 16 vCPUs (Intel Xeon).", "r²SCAN+rVV10 single point of a slab in our DFT code (180 atoms): 874 s on 60 vCPUs (Intel Xeon).", "r²SCAN+rVV10 relaxation of a slab in our DFT code (120 atoms): 153 s on 16 vCPUs (Intel Xeon).", "r²SCAN+rVV10 single point of a slab in our DFT code (120 atoms): 244 s on 16 vCPUs (Intel Xeon).", "r²SCAN+rVV10 single point of a slab in our DFT code (60 atoms): 189 s on 16 vCPUs (Intel Xeon)."]}